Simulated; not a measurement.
{"formula": "BaAuBi", "space_group": "I4_1md", "property": "optical response and colour of a metal", "method": {"name": "r²SCAN+rVV10", "program": "dft", "known_error": "In our tests on 21 metals, its reflectance near 633 nm missed the measured one by 4 percentage points in the median, but by 19 to 28 in copper, TiN and AuAl₂, and in an earlier test by 38 in VN."}, "notes": ["The spectrum is that of independent particles, without local fields or spin–orbit coupling. The free electrons' damping isn't calculated, but taken as 0.1 eV. The transitions between bands are smeared by 0.1 eV, and their lifetimes, which would smooth peaks and dips, are left out.", "A reflectance is a flat surface's at normal incidence, and the colour is that of its mirror reflection in daylight. They and ε are means over polarisations. The film is free-standing and has that mean ε, and the sunlight is AM1.5G. The sphere is far smaller than the wavelength, and a value for a range is a mean over photon energy.", "r²SCAN+rVV10 puts the filled d bands of Au too high, so any transitions from them begin too low, in a true metal by some tenths of an eV."], "caution": "Some of these results are doubtful; see the notes after them.", "values": {"unscreened_plasma_energy_of_free_electrons_eV": null, "polarisation_of_plasmon_and_onset": "none, as they are those of the mean ε", "lowest_plasmon_eV": null, "interband_onset_eV": null, "reflectance_percent": {"450 nm": 43, "550 nm": 43, "633 nm": 56, "650 nm": 56}, "permittivity_at_633_nm": {"ε1": -2.6, "ε2": 20}, "interband_ε2": {"0.5 eV": 10, "0.75 eV": 12, "1 eV": 15, "1.25 eV": 12, "1.5 eV": 18, "2 eV": 17, "3 eV": 9.3, "5 eV": 6.7}, "plasmonic_quality_−ε1/ε2_at_633_nm": 0.13, "colour_CIELAB": {"L*": 73, "a*": 9, "b*": 4, "C*": 10}, "sunlight_absorbed_by_an_opaque_piece_percent": 54, "daylight_through_a_10_nm_film_percent": 36, "width_of_hyperbolic_range_eV": 0.0, "absorption_of_a_small_sphere_in_water_um2_per_um3": {"400 to 700 nm": 18, "700 to 1350 nm": 3.2}, "mean_interband_ε2_from_800_to_2500_nm": 13}, "structure": {"cell": {"a": 4.807, "c": 16.996}, "sites": [["Ba", "4a", 0, 0, 0], ["Au", "4a", 0, 0, 0.4177], ["Bi", "4a", 0, 0, 0.5838]], "relaxed_in": "r²SCAN+rVV10", "starting_structure": "a calculated one from the Alexandria database"}, "ground_state": {"method": "r²SCAN+rVV10", "program": "dft", "energy_above_hull_meV_per_atom": 64, "magnetic_order": "none"}, "notes_on_the_results": {"notes": ["In this method it is a semimetal, whose few free carriers depend on how the Fermi level is smeared. Their plasma energy comes out about 1.3 eV (1.2 across c and 1.5 along c), which is too rough to count as a value, and the plasmon gets none either.", "Up to 8 eV, the mean ε₂ of the transitions between bands has a local peak of 27 at 1.8 eV. It is already over 1 at 0.3 eV, the lowest energy that is looked at, so no onset is given.", "At 633 nm, by axis, ε is 1.2 + 18i across c and −10 + 25i along c. Depending on the polarisation, it reflects 51% across c and 66% along c, a contrast of 15 points.", "The absorption of a small sphere of it in water has no strong, clear peak between 0.5 and 5 eV, but rises to 71 μm² per μm³ by 5 eV. The sphere's plasmon needs ε₁ near −3.5 and a small ε₂.", "From 1.83 eV to 2.44 eV, ε₁ is negative for one polarisation and positive for another, and that is the widest of several such stretches. But to count as hyperbolic it has to be larger in size than ε₂ in both, and no such range is 0.05 eV wide. Within that stretch it comes nearest at 2.28 eV, where ε is 4.3 + 9.7i across c and −4.4 + 10i along c.", "The remaining notes are on the crystal's structure and ground state.", "The crystal lies 64 meV per atom above another structure of this formula, in space group P6_3/mmc."]}, "run_times": {"this_property": ["r²SCAN+rVV10 single point with independent-particle optics (6 atoms, 392 k-points, 196-point k-mesh for the optics, 108 bands, k·p interpolation between the k-points): 95 s on 4 vCPUs (Intel Xeon)."]}}